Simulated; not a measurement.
{"formula": "Zr2RhPd", "space_group": "Amm2", "property": "electric field gradients and quadrupole couplings", "method": {"name": "r²SCAN", "program": "our DFT code", "known_error": "In our tests on 74 crystals, 83 quadrupole couplings of various elements lay typically 10% from the measured ones, and within 25% four times in five, though small ones can be far off."}, "notes": ["The gradients are for atoms at rest. Vzz is the tensor's principal value of largest size. A coupling is the size of eQVzz/h, for the isotope's tabulated quadrupole moment Q (Stone, IAEA, INDC(NDS)-0833, 2021). A site's number counts its element's sites in the structure's order.", "The gradient at Pd is what is left of large parts that cancel. In our repeats of gradients over 0.3 × 10²¹ V/m² that passed our other checks, our DFT code's and VASP's sizes differed by over a quarter at 3 of 36 sites of Pd and 12 of 55 of Pt."], "caution": "Some of these results are doubtful; see the notes after them.", "structure": {"cell": {"a": 4.34, "b": 3.33, "c": 10.258}, "sites": [["Zr", "2a", 0, 0, 0], ["Zr", "2b", 0.5, 0, 0.2833], ["Rh", "2a", 0, 0, 0.7376], ["Pd", "2b", 0.5, 0, 0.5542]], "relaxed_in": "r²SCAN", "starting_structure": "a calculated one from the Open Quantum Materials Database"}, "values": {"sites": {"Zr1": {"Vzz_1e21_V_per_m2": 3.6, "asymmetry": 0.87, "isotope": "91Zr", "quadrupole_coupling_size_MHz": 15.3, "highest_NQR_line_MHz": 4.14}, "Zr2": {"Vzz_1e21_V_per_m2": -2.0, "asymmetry": 0.7, "isotope": "91Zr", "quadrupole_coupling_size_MHz": 8.49, "highest_NQR_line_MHz": 2.36}, "Rh": {"Vzz_1e21_V_per_m2": 4.81, "asymmetry": 0.69}, "Pd": {"Vzz_1e21_V_per_m2": 7.81, "asymmetry": 0.09, "Vzz_axis": "along b", "isotope": "105Pd", "quadrupole_coupling_size_MHz": 125, "highest_NQR_line_MHz": 37.3}}}, "ground_state": {"method": "r²SCAN", "program": "our DFT code", "energy_above_hull_meV_per_atom": 0, "magnetic_order": "none"}, "notes_on_the_results": {"notes": ["By Löwdin's projections, Pd's d orbitals hold 9.19 electrons, and dxy + dx²−y² − (dxz + dyz)/2 − dz² is −0.05, with z along the axis of Vzz. These counts move charge from anions to cations, so they compare only between sites with like neighbours, and to about 0.03 electron. A positive imbalance makes Vzz more positive, but uneven p orbitals, which aren't counted, often outweigh it.", "At Zr1, Zr2 and Rh, a coarser mesh of k-points may change the gradient by up to a quarter, or by 0.04 × 10²¹ V/m² where it is small.", "Where the asymmetry is near 1, Vzz's sign and axis say little."]}, "run_times": {"this_property": ["Our DFT code, r²SCAN single point with electric field gradients, 2 runs (4 atoms): 15 s (5,346 k-points) and 33 s (13,824 k-points) on 16 vCPUs (AMD EPYC).", "Our DFT code, r²SCAN single point (4 atoms, 3,000 k-points): 47 s on 4 vCPUs (AMD EPYC).", "Together these used 16 vCPU-minutes."]}}